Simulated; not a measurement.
{"formula": "LaRhZn", "space_group": "Pnma", "property": "electric field gradients and quadrupole couplings", "method": {"name": "r²SCAN", "program": "dft", "known_error": "In our tests on 74 crystals, 83 quadrupole couplings of various elements lay typically 10% from the measured ones, and within 25% four times in five, though small ones can be far off."}, "notes": ["The gradients are for atoms at rest. Vzz is the tensor's principal value of largest size. A coupling is the size of eQVzz/h, for the isotope's tabulated quadrupole moment Q (Stone, IAEA, INDC(NDS)-0833, 2021). A site's number counts its element's sites in the structure's order."], "structure": {"cell": {"a": 7.465, "b": 4.022, "c": 16.467}, "sites": [["La", "4c", 0.0482, 0.25, 0.2176], ["La", "4c", 0.1739, 0.25, 0.4408], ["Rh", "4c", 0.2371, 0.25, 0.0672], ["Rh", "4c", 0.2492, 0.25, 0.8168], ["Zn", "4c", 0.1273, 0.25, 0.6479], ["Zn", "4c", 0.4987, 0.25, 0.5585]], "relaxed_in": "r²SCAN", "starting_structure": "a calculated one from the Materials Project"}, "values": {"sites": {"La1": {"Vzz_1e21_V_per_m2": -5.11, "asymmetry": 0.67, "Vzz_axis": "along b", "isotope": "139La", "quadrupole_coupling_size_MHz": 25.4, "highest_NQR_line_MHz": 5.19}, "La2": {"Vzz_1e21_V_per_m2": -8.83, "asymmetry": 0.69, "Vzz_axis": "towards a neighbouring Zn", "isotope": "139La", "quadrupole_coupling_size_MHz": 44.0, "highest_NQR_line_MHz": 8.95}, "Rh1": {"Vzz_1e21_V_per_m2": 12.7, "asymmetry": 0.76}, "Rh2": {"Vzz_1e21_V_per_m2": 9.64, "asymmetry": 0.45}, "Zn1": {"Vzz_1e21_V_per_m2": 3.39, "asymmetry": 0.04, "isotope": "67Zn", "quadrupole_coupling_size_MHz": 10.0, "highest_NQR_line_MHz": 3.0}, "Zn2": {"Vzz_1e21_V_per_m2": -1.54, "asymmetry": 0.7, "isotope": "67Zn", "quadrupole_coupling_size_MHz": 4.55, "highest_NQR_line_MHz": 1.27}}}, "ground_state": {"method": "r²SCAN", "program": "dft", "energy_above_hull_meV_per_atom": 0, "magnetic_order": "none"}, "notes_on_the_results": {"notes": ["At Rh1, Rh2, Zn1 and Zn2, a coarser mesh of k-points may change the gradient by up to a quarter, or by 0.04 × 10²¹ V/m² where it is small."]}, "run_times": {"this_property": ["r²SCAN single point with electric field gradients, 2 runs (24 atoms): 33 s (180 k-points) and 60 s (396 k-points) on 16 vCPUs (AMD EPYC)."]}}